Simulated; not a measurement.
{"formula": "Bi4Te5S", "space_group": "Cm", "property": "a calculation that gave no result", "of": {"calculation": "a switching path"}, "method": {"name": "a switching path, for the crystal as relaxed in r²SCAN+rVV10", "program": "The DFT code for the ground state"}, "notes": ["The remaining notes are on the crystal's structure and ground state.", "Without spin–orbit coupling, the gap in r²SCAN+rVV10 of a compound of Pb, Bi or Po can be far wider than the real one, as it is in PbTe and Bi₂Te₃.", "With spin–orbit coupling a gap in r²SCAN+rVV10 is usually too narrow, so it needn't be nearer the real one than the gap without."], "structure": {"cell": {"a": 20.866, "b": 4.335, "c": 7.49, "beta": 97.09}, "sites": [["Bi", "2a", 0, 0, 0], ["Bi", "2a", 0.2017, 0, 0.4103], ["Bi", "2a", 0.4974, 0, 0.5204], ["Bi", "2a", 0.6968, 0, 0.9108], ["Te", "2a", 0.0997, 0, 0.7068], ["Te", "2a", 0.2827, 0, 0.0997], ["Te", "2a", 0.5962, 0, 0.21], ["Te", "2a", 0.7838, 0, 0.6107], ["Te", "2a", 0.9161, 0, 0.3146], ["S", "2a", 0.4359, 0, 0.8204]], "relaxed_in": "r²SCAN+rVV10", "starting_structure": "a calculated one, made by putting other elements into a structure from the Materials Project or the Crystallography Open Database and relaxing it with the learned potential PET-OMat"}, "ground_state": {"method": "r²SCAN+rVV10", "program": "dft", "energy_above_hull_meV_per_atom": 28, "magnetic_order": "none"}, "notes_on_the_results": {"notes": ["The polarisation would be the change from a reference, a non-polar structure halfway to the reversed crystal, and each one that DFT was given couldn't be relaxed, or changed too far as it relaxed. The search found only far references, which take a large shear, or a shift of over 1.2 Å for some atom or 0.56 Å as a root mean square. A real crystal may well not switch by so long a route. Of four far references that were found, DFT was given only the nearest two."]}, "run_times": {"this_calculation": ["The learned potential PET-OMat, screening of polarisation-switching paths (10 atoms, 4 paths): 27 s on 4 vCPUs (AMD EPYC).", "r²SCAN+rVV10 relaxation, 6 runs (10 atoms): from 23 s (112 k-points, 6 steps) to 39 s (270 k-points, 4 steps) on 16 vCPUs (AMD EPYC), summing to 3.5 min.", "Together these used 57 vCPU-minutes."]}}